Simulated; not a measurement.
{"formula": "Li2BaHfS4", "space_group": "I-42m", "property": "orbital make-up of the electronic states", "method": {"name": "r²SCAN, with Löwdin's projections of the states", "program": "our DFT code", "known_error": "In our tests on 61 crystals, our DFT code and VASP agreed within 0.05 eV on a centre and 1 point on a share nine times in ten, but another choice of orbitals often changes a share by 10 to 60% of itself, and typically moves a centre by 0.1 eV, or by 0.3 for an early metal's d and 0.7 for a metal's p."}, "notes": ["Our DFT code projects the states on free atoms' orbitals, made orthogonal by Löwdin's method, and our own script averages over energy, so counts and shares are approximate.", "A shell's centre is the mean energy of the middle 80% of its filled states, over all its element's atoms, and its marks are the means around their 10% and 90% points. Its count includes its share of the bonds, so a formally empty shell has one too.", "Energies are from the valence-band top, and states are counted down to −17 eV. A shell may have gaps between its marks, so its centre is a mean and needn't be a level. Weight in a distant band can pull a mark far out, and the centre too.", "The shares of the highest filled and the lowest empty state are means over any states that are degenerate with them. Those within 0.3 eV can differ, since a flatter band nearby can outweigh that state.", "The rest of the states lies in shells that aren't named, such as most elements' outer s, or in no orbital, as between the atoms. Most metals' empty p shells aren't projected on, so their neighbours' counts and shares take in part of that weight.", "The empty d shell of Ba is projected on for the shares, and not for the counts.", "The d shell of Ba is wide enough to take in part of the neighbours' states, so its weight in the filled states can be too high.", "These states are calculated without spin–orbit coupling, which would split Ba 5p and Hf 5d.", "The remaining notes are on the crystal's structure and ground state.", "The gap in r²SCAN is typically 20 to 30% too narrow, by our tests."], "values": {"filled_shells": {"Ba 5p": {"electrons_per_atom": 6.0, "centre_eV": -11.83, "lower_mark_eV": -12.4, "upper_mark_eV": -10.8}, "Hf 5d": {"electrons_per_atom": 2.6, "centre_eV": null, "lower_mark_eV": null, "upper_mark_eV": -1.0}, "S 3p": {"electrons_per_atom": 5.0, "centre_eV": -1.57, "lower_mark_eV": -2.7, "upper_mark_eV": -0.6}}, "shares_within_0.3_eV_of_the_valence_band_top_percent": {"S 3p": 96, "Hf 5d": 1, "Ba 5d": 1, "the rest": 2}, "shares_within_0.3_eV_of_the_conduction_band_bottom_percent": {"Hf 5d": 47, "Ba 5d": 26, "S 3p": 10, "the rest": 17}, "shares_of_the_highest_filled_state_percent": {"S 3p": 99, "the rest": 1}, "shares_of_the_lowest_empty_state_percent": {"Hf 5d": 43, "Ba 5d": 32, "S 3p": 7, "the rest": 18}}, "structure": {"cell": {"a": 6.793, "c": 8.337}, "sites": [["Li", "4d", 0, 0.5, 0.25], ["Ba", "2a", 0, 0, 0], ["Hf", "2b", 0, 0, 0.5], ["S", "8i", 0.2018, 0.2018, 0.3324]], "relaxed_in": "r²SCAN", "starting_structure": "a calculated one from the Alexandria database"}, "ground_state": {"method": "r²SCAN", "program": "our DFT code", "energy_above_hull_meV_per_atom": 71, "magnetic_order": "none"}, "notes_on_the_results": {"notes": ["Part of Hf 5d lies far down, among the s bands, which pull its lower mark down to −9.7 eV, and can pull its centre too, which comes out at −2.57 eV, so neither is given as a value.", "The highest energy at which Ba 5p holds most of the states is −11.77 eV, with no empty range between that and the next filled states."]}, "run_times": {"this_property": ["Our DFT code, r²SCAN single point with density of states, 2 runs (8 atoms, 5×5×5 k-mesh, 12×12×12 k-mesh for the density of states): 17 to 22 s each on 16 vCPUs (Intel Xeon).", "Of these, the runs added for the analysis of the shells (methods run: r²SCAN) used 5.9 vCPU-minutes.", "Of these, the runs added for the analysis of the band edges (methods run: r²SCAN) used 4.5 vCPU-minutes.", "A calculation may also rest on runs that weren't added for it."]}}